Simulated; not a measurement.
{"formula": "MgCo6As4", "space_group": "P-6m2", "property": "plasma frequency and Fermi velocity", "method": {"name": "r²SCAN", "program": "The DFT code and BoltzTraP2 26.3.1", "known_error": "In our tests on 28 metals, its plasma frequencies missed the measured ones by 13% in the median and were mostly too high, most of all in the magnets Fe and FeSn, at 1.7 and 2.6 times the measured."}, "notes": ["BoltzTraP2 interpolated the bands from 348 irreducible k-points. The sums over the Fermi surface are at 300 K, without spin–orbit coupling, averaged over magnetic domains. The plasma frequency is Drude's, unscreened. All electrons are taken to have one mean free path λ, which isn't calculated. Correlations that make electrons heavier are left out.", "These are the figures of the magnetic order that is given, and can change much with that order.", "The remaining notes are on the crystal's structure and ground state.", "r²SCAN puts the magnetic metals Cr, Fe and Co too low in energy beside many of their compounds, so one that has been made can seem unstable, most of all where that element is among its competing phases.", "r²SCAN can give a metal moments that are too large, or that the real one lacks, and can choose the wrong order."], "structure": {"cell": {"a": 6.817, "c": 3.51}, "sites": [["Mg", "1a", 0, 0, 0], ["Co", "3j", 0.5359, 0.4641, 0], ["Co", "3k", 0.2016, 0.7984, 0.5], ["As", "1c", "1/3", "2/3", 0], ["As", "3k", 0.8176, 0.1824, 0.5]], "relaxed_in": "r²SCAN", "starting_structure": "a calculated one, made by putting other elements into a structure from the Materials Project or the Crystallography Open Database and relaxing it with the learned potential PET-OMat"}, "values": {"plasma_frequency_eV": 1.45, "rms_fermi_velocity_1e5_m_per_s": 2.0, "resistivity_times_mean_free_path_1e-16_ohm_m2": 50.0, "lowest_plasma_frequency_eV": 0.79, "highest_plasma_frequency_eV": 2.25, "resistivity_times_mean_free_path_along_best_axis_1e-16_ohm_m2": 22.0, "resistivity_times_mean_free_path_along_worst_axis_1e-16_ohm_m2": 138}, "ground_state": {"method": "r²SCAN", "program": "dft", "energy_above_hull_meV_per_atom": 67, "magnetic_order": "antiferromagnetic"}, "notes_on_the_results": {"notes": ["The plasma frequency is 0.79 eV in the ab plane and 2.25 along c, with a root mean square of 1.45. On their own k-mesh, these sums have 0.26 states per eV and atom at the Fermi level.", "The resistivity times λ is 138 × 10⁻¹⁶ Ω m² in the ab plane and 22.0 along c, with a harmonic mean of 50.0."]}, "run_times": {"this_property": ["r²SCAN single point with band energies, 5 runs (22 atoms, 448 k-points, spin-polarised): from 66 s (bands at 60 k-points) to 3.9 min (bands at 320 k-points) on 16 vCPUs (AMD EPYC), summing to 14 min.", "BoltzTraP2, band interpolation and Boltzmann transport, 3 runs (22 atoms, 18 bands): from 3 s (60 irreducible k-points) to 4 s (348 irreducible k-points) on 4 vCPUs (AMD EPYC), summing to 10 s.", "Together these used 3.7 vCPU-hours."]}}